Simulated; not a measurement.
{"formula": "Nb2Ru2BiAs", "space_group": "Pm", "property": "orbital make-up of the electronic states", "method": {"name": "r²SCAN, with Löwdin's projections of the states", "program": "our DFT code", "known_error": "In our tests on 61 crystals, our DFT code and VASP agreed within 0.05 eV on a centre and 1 point on a share nine times in ten, but another choice of orbitals often changes a share by 10 to 60% of itself, and typically moves a centre by 0.1 eV, or by 0.3 for an early metal's d and 0.7 for a metal's p."}, "notes": ["Our DFT code projects the states on free atoms' orbitals, made orthogonal by Löwdin's method, and our own script averages over energy, so counts and shares are approximate.", "A shell's centre is the mean energy of the middle 80% of its filled states, over all its element's atoms, and its marks are the means around their 10% and 90% points. Its count includes its share of the bonds, so a formally empty shell has one too.", "Energies are from the valence-band top, and states are counted down to −12 eV, or −17 for Nb 4d, Bi 6s, Bi 6p, As 4s and As 4p. A shell may have gaps between its marks, so its centre is a mean and needn't be a level. Weight in a distant band can pull a mark far out, and the centre too.", "The shares of the highest filled and the lowest empty state are means over any states that are degenerate with them. Those within 0.3 eV can differ, since a flatter band nearby can outweigh that state.", "The rest of the states lies in shells that aren't named, such as most elements' outer s, or in no orbital, as between the atoms. Most metals' empty p shells aren't projected on, so their neighbours' counts and shares take in part of that weight.", "These states are calculated without spin–orbit coupling, which would split Bi 6p.", "The remaining notes are on the crystal's structure and ground state.", "Without spin–orbit coupling, the gap in r²SCAN of a compound of Pb, Bi or Po can be far wider than the real one, as it is in PbTe and Bi₂Te₃."], "values": {"filled_shells": {"Nb 4d": {"electrons_per_atom": 4.1, "centre_eV": -2.24, "lower_mark_eV": -5.3, "upper_mark_eV": -0.7}, "Ru 4d": {"electrons_per_atom": 7.5, "centre_eV": -2.49, "lower_mark_eV": -4.6, "upper_mark_eV": -1.0}, "Bi 6s": {"electrons_per_atom": 1.5, "centre_eV": -11.72, "lower_mark_eV": -12.2, "upper_mark_eV": -8.5}, "Bi 6p": {"electrons_per_atom": 3.4, "centre_eV": -3.58, "lower_mark_eV": -5.3, "upper_mark_eV": -0.8}, "As 4s": {"electrons_per_atom": 1.5, "centre_eV": -11.61, "lower_mark_eV": -12.0, "upper_mark_eV": -8.5}, "As 4p": {"electrons_per_atom": 3.6, "centre_eV": -3.89, "lower_mark_eV": -5.4, "upper_mark_eV": -1.0}}, "shares_within_0.3_eV_of_the_valence_band_top_percent": {"Ru 4d": 51, "Nb 4d": 28, "Bi 6p": 8, "As 4p": 6, "the rest": 6}, "shares_within_0.3_eV_of_the_conduction_band_bottom_percent": {"Nb 4d": 89, "Ru 4d": 4, "As 4p": 2, "Bi 6p": 2, "the rest": 3}, "shares_of_the_highest_filled_state_percent": {"Ru 4d": 55, "Nb 4d": 25, "Bi 6p": 7, "As 4p": 7, "the rest": 6}, "shares_of_the_lowest_empty_state_percent": {"Nb 4d": 97, "Ru 4d": 1, "the rest": 2}}, "structure": {"cell": {"a": 10.576, "b": 4.304, "c": 10.638, "beta": 109.54}, "sites": [["Nb", "1a", 0, 0, 0], ["Nb", "1a", 0.2404, 0, 0.755], ["Nb", "1a", 0.4903, 0, 0.5096], ["Nb", "1a", 0.746, 0, 0.272], ["Nb", "1b", 0.1191, 0.5, 0.3973], ["Nb", "1b", 0.3709, 0.5, 0.1343], ["Nb", "1b", 0.6132, 0.5, 0.8781], ["Nb", "1b", 0.8738, 0.5, 0.6327], ["Ru", "1a", 0.0009, 0, 0.7549], ["Ru", "1a", 0.2383, 0, 0.5161], ["Ru", "1a", 0.5039, 0, 0.27], ["Ru", "1a", 0.7433, 0, 0.0068], ["Ru", "1b", 0.1234, 0.5, 0.1198], ["Ru", "1b", 0.3607, 0.5, 0.8745], ["Ru", "1b", 0.6069, 0.5, 0.6248], ["Ru", "1b", 0.8719, 0.5, 0.3981], ["Bi", "1a", 0.2427, 0, 0.262], ["Bi", "1a", 0.4932, 0, 0.011], ["Bi", "1a", 0.7442, 0, 0.7555], ["Bi", "1b", 0.8733, 0.5, 0.1388], ["As", "1a", 0.9934, 0, 0.5112], ["As", "1b", 0.12, 0.5, 0.8785], ["As", "1b", 0.3662, 0.5, 0.6339], ["As", "1b", 0.6188, 0.5, 0.3882]], "relaxed_in": "r²SCAN", "starting_structure": "a calculated one from the Open Quantum Materials Database"}, "ground_state": {"method": "r²SCAN", "program": "our DFT code", "energy_above_hull_meV_per_atom": 60, "magnetic_order": "none"}, "run_times": {"this_property": ["Our DFT code, r²SCAN single point with density of states (24 atoms, 63 k-points, 468-point k-mesh for the density of states): 5.9 min on 16 vCPUs (Intel Xeon)."]}}